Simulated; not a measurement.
{"formula": "NaH3Se2O6", "space_group": "P2_1/c", "property": "relaxed structure and ground state", "method": {"name": "BLYP", "program": "dft", "in_general": "The crystal is relaxed with density functional theory in a plane-wave PAW code, using BLYP, a GGA functional, with spin. DFT starts from a learned potential's guess (PET-MAD or PET-OMat) where that lies near the starting structure, and from the starting structure too where the guess goes far. A few collinear magnetic orders are tried wherever a moment survives, and the relaxation keeps the starting symmetry unless such an order lowers it. All this is at 0 K, for perfectly ordered crystals, without zero-point energy, spin–orbit coupling, a Hubbard U or long-range dispersion forces.", "caveats": ["In the real crystal, each H lies in one of two places at random. Here a third of them lie midway between those places, and the rest in one of them."]}, "values": {"volume_Å3_per_atom": 13.94, "density_g_per_cm3": 2.78, "formation_energy_eV_per_atom": -0.99, "band_gap_eV": 4.18, "least_direct_gap_eV": 4.29, "magnetic_order": "none"}, "structure": {"cell": {"a": 5.947, "b": 5.353, "c": 11.863, "beta": 117.62}, "sites": [["Na", "2a", 0, 0, 0], ["H", "2b", 0.5, 0, 0], ["H", "4e", 0.276, 0.0541, 0.6593], ["Se", "4e", 0.3316, 0.6479, 0.8321], ["O", "4e", 0.1644, 0.7063, 0.1918], ["O", "4e", 0.3301, 0.6516, 0.4475], ["O", "4e", 0.3384, 0.2121, 0.6359]], "relaxed_in": "BLYP", "starting_structure": "a calculated one from the Materials Cloud three-dimensional crystals database, as copied in the data set Massive Atomic Diversity", "before_relaxation": {"space_group": "P2_1/c", "cell": {"a": 5.742, "b": 4.739, "c": 11.572, "beta": 118.09}, "sites": [["Na", "2a", 0, 0, 0], ["H", "2b", 0.5, 0, 0], ["H", "4e", 0.2693, 0.029, 0.672], ["Se", "4e", 0.331, 0.6072, 0.8315], ["O", "4e", 0.1386, 0.7033, 0.1956], ["O", "4e", 0.3416, 0.6914, 0.4582], ["O", "4e", 0.3522, 0.2077, 0.6484]]}}, "notes_on_the_results": {"notes": ["Relaxed NaH₃Se₂O₆: space group P2_1/c, 24 atoms in the primitive cell, 13.94 Å³ per atom, 2.78 g/cm³", "Neighbours: Na has 6 O (2 at 2.45, 2 at 2.46 and 2 at 2.56 Å) [NaO₆ octahedron, angles 82 to 98°]. H1 has 2 O at 1.22 Å (180° apart). H2 has 1 O at 1.01 Å, and faces 1 O at 1.66 Å (O–H···O 178°). Se has 3 O (1 at 1.68, 1 at 1.74 and 1 at 1.85 Å) [SeO₃ trigonal pyramid]. O1 has 1 H at 1.66 Å on another atom, 1 Se at 1.68 Å and 1 Na at 2.56 Å. O2 has 1 H at 1.22 Å, 1 Se at 1.74 Å and 1 Na at 2.46 Å. O3 has 1 H at 1.01 Å, 1 Se at 1.85 Å and 1 Na at 2.45 Å.", "Formation energy: −0.990 eV per atom, from bcc Na (space group Im-3m), H₂ molecules, trigonal Se (space group P3_121) and O₂ molecules.", "Magnetism: no moments survive from a start with parallel spins.", "Band gap (BLYP): 4.18 eV, indirect, from Γ to a point near k = (0.5, 0.25, 0). The least direct gap is 4.29 eV, at a point near k = (0.5, 0.25, 0). Here k is in the reciprocal axes of the conventional cell."]}, "run_times": {"this_calculation": ["The learned potential PET-MAD, first guess at the structure, which DFT may not use (24 atoms): 14 s on 4 vCPUs (AMD EPYC).", "BLYP single point, 2 runs (24 atoms): 13 s (36 k-points, spin-polarised) and 16 s (120 k-points) on 4 vCPUs (AMD EPYC).", "BLYP relaxation, 2 runs (24 atoms, 36 k-points): 4 s (2 steps) and 29 s (11 steps) on 16 vCPUs.", "BLYP single point with band energies (24 atoms, 36 k-points, bands at 85 k-points): 6 s on 16 vCPUs (AMD EPYC).", "BLYP single point with band energies (24 atoms, 36 k-points, bands at 15 k-points): 8 s on 4 vCPUs (AMD EPYC).", "Together these used 14 vCPU-minutes."]}}